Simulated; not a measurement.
{"material": "amorphous La₀.₆Ba₀.₄O₁.₃ on Ge", "family": "amorphous insulators on silicon, germanium and other cubic channels", "design": {"channel": "Ge", "host": "La", "guest": "Ba", "share": 0.4, "nitrogen": 0}, "what": "one periodic stack of partly crystallised La₀.₆Ba₀.₄O₁.₃ and Ge(001), with two interfaces", "formula": "Ba19La28Ge88O77", "method": "A stack is periodic, with two abrupt interfaces on Ge(001), and has no native oxide, interlayer, hydrogen or fixed charge. The insulator has just enough extra anions to take the electrons of the faces' cut bonds. The insulator was melted and quenched between the faces by the learned potential PET-MAD, with every mass set to 25 u, under restraints that keep the channel whole, its back bonds free of anions, the anions apart and the film unpolarised. Then r²SCAN relaxed it for up to about eight steps at one k-point, with the channel's inner planes held, and lined up the two sides by the potentials at their atoms. The insulator's edges are medians over 6 cells of the glass alone, which PET-MAD quenched and r²SCAN relaxed. They are from PBE0 with 1/ε∞ of exact exchange, in one snapshot of PET-MAD's zero-point and 300 K vibrations. The channel's edges are HSE06's at r²SCAN's lattice, with the valence edge raised as spin–orbit coupling raises r²SCAN's. The code is our DFT code, but for the channel's lattice and spin–orbit shift and the glass's ε∞, which are VASP's.", "check_against_measurements": {"summary": "This method failed its check, against internal photoemission from one group on 12 channels and photoemission from seven groups on silicon. Between channels, a change in the insulator's conduction edge over the channel's valence edge was 0.68 eV off (root mean square), where 0.5 was allowed and predicting no change gives 0.70. A change of insulator was 0.69 eV off for electrons, against 0.64, and 0.87 for holes, against 0.92. Without silica, both were about twice as far off as predicting no change. Against internal photoemission, the conduction edges of insulators other than silica lay 0.5 eV too low on silicon, on average, and 0.5 eV too high on germanium. Barriers for holes were 0.7 eV too high on average, and Al₂O₃'s and HfO₂'s on silicon 0.9 to 2.3 eV too high. Nine of the alloy channels weren't compared, SiGe among them. The channel's gap, which the barrier for electrons subtracts, is unchecked, as are the density, the permittivity and the bonds.", "properties": {}}, "caveats": ["The potential feels no long-range field, and it sets where the ions near the interface end up, and so the interface's dipole. Melting eight pairs again in r²SCAN moved their mean barriers by up to 0.7 eV, and the standard errors leave that out.", "A stack has a gap if r²SCAN gives it over 0.3 eV at its one k-point. The others are averaged in, and the mean is unsound if they are the majority.", "By our own rule, a cell is partly crystallised if its cations' strongest Bragg peak is over half a perfect crystal's. Glassy ones have 0.15 to 0.4 of it, and some lie between.", "The hybrid's gaps of these glasses can miss those of real films by about 2 eV either way. Silica's is 9.9 eV against a measured 8.9 (Afanas'ev and Stesmans, 2000)."], "against_photoemission": "This very pair wasn't compared. In the check's Hf₂La₂O₇ on Ge, the insulator's conduction edge over the channel's valence edge is 0.71 eV above one group's measured value, and the barrier for holes is 0.65 eV below what follows from that group's gap of the insulator. This design may miss by another amount.", "this_stack": {"electron_barrier_ev": 2.031, "hole_barrier_ev": 1.86, "r2scan_gap_at_one_k_point_ev": 0.981}, "mean_of_all_stacks": {"electron_barrier_ev": 2.365, "hole_barrier_ev": 1.526, "percent_with_a_gap": 50.0}, "partly_crystallised": true, "strongest_bragg_peak_of_the_cations": 0.622, "mean_atom_of_the_channel_faces": {"bonds_to_insulator_anions": 2.0, "bonds_to_insulator_cations": 0.0, "bonds_along_the_face": 0.0, "share_with_under_four_bonds": 0.0}, "largest_force_left_ev_angstrom": 0.403, "quench_ps": 14.1, "structure_from_learned_potential": {"lattice_angstrom": [[11.361, 0.0, 0.0], [0.0, 11.361, 0.0], [0.0, 0.0, 36.142]], "sites_fractional": [["Ge", 0.0172, 0.0158, 0.395], ["Ge", 0.2287, 0.2334, 0.3978], ["Ge", 0.983, 0.4799, 0.3949], ["Ge", 0.276, 0.7587, 0.3884], ["Ge", 0.4815, 0.9711, 0.3947], ["Ge", 0.7669, 0.2552, 0.3956], ["Ge", 0.5105, 0.5118, 0.3876], ["Ge", 0.7328, 0.7208, 0.3948], ["Ge", 0.1258, 0.3717, 0.3552], ["Ge", 0.3723, 0.1218, 0.3582], ["Ge", 0.1271, 0.8757, 0.3554], ["Ge", 0.3788, 0.6228, 0.3481], ["Ge", 0.6277, 0.3654, 0.3552], ["Ge", 0.8759, 0.1207, 0.3545], ["Ge", 0.6287, 0.87, 0.3554], ["Ge", 0.8756, 0.6202, 0.3551], ["Ge", 0.9993, 0.2489, 0.3151], ["Ge", 0.2499, 0.0012, 0.3155], ["Ge", 0.9999, 0.7501, 0.3163], ["Ge", 0.2457, 0.4964, 0.3141], ["Ge", 0.4968, 0.2455, 0.3167], ["Ge", 0.7493, 0.9983, 0.3156], ["Ge", 0.5046, 0.7533, 0.3132], ["Ge", 0.7491, 0.4962, 0.3152], ["Ge", 0.125, 0.125, 0.275], ["Ge", 0.375, 0.375, 0.275], ["Ge", 0.125, 0.625, 0.275], ["Ge", 0.375, 0.875, 0.275], ["Ge", 0.625, 0.125, 0.275], ["Ge", 0.875, 0.375, 0.275], ["Ge", 0.625, 0.625, 0.275], ["Ge", 0.875, 0.875, 0.275], ["Ge", 0.0, 0.0, 0.2358], ["Ge", 0.25, 0.25, 0.2358], ["Ge", 0.0, 0.5, 0.2358], ["Ge", 0.25, 0.75, 0.2358], ["Ge", 0.5, 0.0, 0.2358], ["Ge", 0.75, 0.25, 0.2358], ["Ge", 0.5, 0.5, 0.2358], ["Ge", 0.75, 0.75, 0.2358], ["Ge", 0.125, 0.375, 0.1965], ["Ge", 0.375, 0.125, 0.1965], ["Ge", 0.125, 0.875, 0.1965], ["Ge", 0.375, 0.625, 0.1965], ["Ge", 0.625, 0.375, 0.1965], ["Ge", 0.875, 0.125, 0.1965], ["Ge", 0.625, 0.875, 0.1965], ["Ge", 0.875, 0.625, 0.1965], ["Ge", 0.0, 0.25, 0.1572], ["Ge", 0.25, 0.0, 0.1572], ["Ge", 0.0, 0.75, 0.1572], ["Ge", 0.25, 0.5, 0.1572], ["Ge", 0.5, 0.25, 0.1572], ["Ge", 0.75, 0.0, 0.1572], ["Ge", 0.5, 0.75, 0.1572], ["Ge", 0.75, 0.5, 0.1572], ["Ge", 0.125, 0.125, 0.1179], ["Ge", 0.375, 0.375, 0.1179], ["Ge", 0.125, 0.625, 0.1179], ["Ge", 0.375, 0.875, 0.1179], ["Ge", 0.625, 0.125, 0.1179], ["Ge", 0.875, 0.375, 0.1179], ["Ge", 0.625, 0.625, 0.1179], ["Ge", 0.875, 0.875, 0.1179], ["Ge", 0.0004, 0.0, 0.0773], ["Ge", 0.2504, 0.2501, 0.0773], ["Ge", 0.9968, 0.5021, 0.0781], ["Ge", 0.2529, 0.7485, 0.0789], ["Ge", 0.4976, 0.0027, 0.0785], ["Ge", 0.7524, 0.2474, 0.0779], ["Ge", 0.4987, 0.5017, 0.0771], ["Ge", 0.7492, 0.7499, 0.0773], ["Ge", 0.1225, 0.3761, 0.0394], ["Ge", 0.3797, 0.1302, 0.0375], ["Ge", 0.1298, 0.8735, 0.0401], ["Ge", 0.3769, 0.6307, 0.0374], ["Ge", 0.6247, 0.3729, 0.0396], ["Ge", 0.8786, 0.1248, 0.0367], ["Ge", 0.6178, 0.8737, 0.0396], ["Ge", 0.8741, 0.6272, 0.0372], ["Ge", 0.9868, 0.2706, 0.9979], ["Ge", 0.2683, 0.9855, 0.0017], ["Ge", 0.0218, 0.7366, 0.0002], ["Ge", 0.231, 0.5186, 0.0022], ["Ge", 0.5215, 0.239, 0.9973], ["Ge", 0.7299, 0.0102, 0.0018], ["Ge", 0.4828, 0.7724, 0.9963], ["Ge", 0.7589, 0.4828, 0.0003], ["La", 0.805, 0.4118, 0.753], ["O", 0.2271, 0.6876, 0.4286], ["O", 0.5344, 0.726, 0.9534], ["O", 0.333, 0.9188, 0.8245], ["O", 0.9617, 0.4927, 0.7867], ["La", 0.3254, 0.9177, 0.7519], ["O", 0.1714, 0.7447, 0.6168], ["La", 0.9885, 0.0106, 0.7484], ["O", 0.7557, 0.1999, 0.4406], ["O", 0.511, 0.1633, 0.5255], ["La", 0.7696, 0.9414, 0.6632], ["Ba", 0.9809, 0.237, 0.6689], ["O", 0.4277, 0.0894, 0.8941], ["O", 0.2747, 0.4702, 0.9586], ["La", 0.2429, 0.4981, 0.4543], ["O", 0.441, 0.4773, 0.4293], ["Ba", 0.1462, 0.8438, 0.4745], ["O", 0.6094, 0.6249, 0.4044], ["O", 0.3104, 0.4535, 0.6022], ["O", 0.7051, 0.5046, 0.6242], ["O", 0.0811, 0.2708, 0.8418], ["O", 0.486, 0.2876, 0.9529], ["O", 0.3406, 0.4614, 0.7781], ["O", 0.4783, 0.3642, 0.6778], ["O", 0.3768, 0.8843, 0.981], ["O", 0.8295, 0.2582, 0.6124], ["O", 0.247, 0.2934, 0.4421], ["La", 0.6214, 0.0614, 0.9168], ["La", 0.67, 0.7754, 0.7494], ["Ba", 0.4785, 0.5172, 0.9271], ["La", 0.9968, 0.7192, 0.5808], ["O", 0.1542, 0.9976, 0.882], ["O", 0.6423, 0.9028, 0.52], ["Ba", 0.8627, 0.2267, 0.8266], ["La", 0.1274, 0.8405, 0.6731], ["O", 0.8732, 0.3697, 0.4068], ["Ba", 0.483, 0.5393, 0.7227], ["O", 0.9795, 0.7883, 0.957], ["O", 0.8671, 0.194, 0.755], ["La", 0.1055, 0.825, 0.844], ["O", 0.3765, 0.861, 0.4107], ["Ba", 0.8365, 0.6129, 0.6697], ["O", 0.5042, 0.7027, 0.5915], ["La", 0.4983, 0.5093, 0.6171], ["O", 0.9157, 0.7994, 0.8698], ["Ba", 0.7768, 0.7261, 0.9313], ["O", 0.7713, 0.7514, 0.4407], ["O", 0.7882, 0.9386, 0.738], ["La", 0.4638, 0.8148, 0.6489], ["Ba", 0.298, 0.6722, 0.5535], ["O", 0.7918, 0.1067, 0.889], ["La", 0.8474, 0.4334, 0.5803], ["O", 0.0243, 0.2365, 0.9521], ["La", 0.6698, 0.1207, 0.746], ["La", 0.3189, 0.9234, 0.9113], ["O", 0.8707, 0.3757, 0.9873], ["La", 0.4796, 0.0713, 0.828], ["O", 0.759, 0.9499, 0.9576], ["O", 0.8899, 0.399, 0.5163], ["O", 0.717, 0.5883, 0.7351], ["O", 0.7066, 0.5133, 0.9554], ["Ba", 0.8358, 0.3544, 0.9161], ["La", 0.5209, 0.4019, 0.8163], ["O", 0.5959, 0.9067, 0.8722], ["O", 0.1876, 0.0937, 0.7623], ["La", 0.4678, 0.9946, 0.5006], ["Ba", 0.5109, 0.6866, 0.47], ["O", 0.024, 0.5004, 0.4418], ["Ba", 0.5262, 0.3628, 0.4913], ["O", 0.357, 0.5296, 0.5014], ["O", 0.13, 0.8384, 0.7461], ["O", 0.7398, 0.421, 0.8358], ["O", 0.3951, 0.6257, 0.6638], ["O", 0.4719, 0.7608, 0.7697], ["Ba", 0.969, 0.2712, 0.4664], ["O", 0.8249, 0.6411, 0.5514], ["O", 0.6325, 0.7956, 0.6847], ["La", 0.1797, 0.5289, 0.6453], ["O", 0.212, 0.035, 0.9593], ["Ba", 0.2616, 0.2558, 0.9255], ["O", 0.0935, 0.6231, 0.8377], ["O", 0.1134, 0.1321, 0.4107], ["O", 0.9879, 0.9912, 0.815], ["O", 0.319, 0.9092, 0.6859], ["La", 0.4979, 0.7505, 0.834], ["Ba", 0.3467, 0.2503, 0.6291], ["La", 0.1789, 0.1099, 0.8267], ["O", 0.6151, 0.9354, 0.6149], ["O", 0.5507, 0.2958, 0.6055], ["O", 0.2373, 0.4487, 0.885], ["O", 0.6906, 0.1191, 0.6812], ["Ba", 0.9847, 0.0102, 0.9308], ["O", 0.496, 0.5658, 0.8545], ["Ba", 0.6597, 0.1296, 0.5764], ["O", 0.4671, 0.0678, 0.7602], ["La", 0.1893, 0.4352, 0.8266], ["La", 0.8704, 0.5879, 0.8374], ["O", 0.7063, 0.7494, 0.8158], ["La", 0.8437, 0.5801, 0.4908], ["La", 0.6794, 0.7835, 0.573], ["O", 0.3441, 0.8419, 0.508], ["O", 0.9266, 0.5406, 0.8975], ["O", 0.846, 0.8106, 0.6165], ["La", 0.7874, 0.9272, 0.8395], ["O", 0.0777, 0.7126, 0.523], ["O", 0.6286, 0.1244, 0.9843], ["La", 0.1243, 0.5923, 0.9121], ["O", 0.8405, 0.3939, 0.6918], ["O", 0.6765, 0.0819, 0.8115], ["Ba", 0.7579, 0.9711, 0.4592], ["O", 0.6046, 0.3335, 0.7621], ["La", 0.6738, 0.3102, 0.658], ["Ba", 0.1218, 0.6145, 0.753], ["O", 0.2302, 0.754, 0.8934], ["O", 0.9981, 0.5304, 0.61], ["O", 0.985, 0.992, 0.6815], ["O", 0.1828, 0.3384, 0.6716], ["O", 0.3694, 0.2458, 0.8233], ["O", 0.9728, 0.9717, 0.4392], ["O", 0.5409, 0.0066, 0.4379], ["Ba", 0.3406, 0.2572, 0.7387], ["O", 0.0659, 0.6508, 0.6885], ["O", 0.1235, 0.6238, 0.9844], ["O", 0.6555, 0.543, 0.4945]]}, "structure_after_r2scan": {"lattice_angstrom": [[11.361, 0.0, 0.0], [0.0, 11.361, 0.0], [0.0, 0.0, 36.142]], "sites_fractional": [["Ge", 0.0136, 0.0232, 0.3941], ["Ge", 0.2302, 0.2355, 0.396], ["Ge", 0.9842, 0.4796, 0.3933], ["Ge", 0.2738, 0.7618, 0.3871], ["Ge", 0.4792, 0.9716, 0.3916], ["Ge", 0.7648, 0.2606, 0.3932], ["Ge", 0.5097, 0.519, 0.3857], ["Ge", 0.7329, 0.726, 0.3931], ["Ge", 0.1279, 0.3746, 0.3543], ["Ge", 0.3717, 0.1229, 0.3567], ["Ge", 0.124, 0.8788, 0.3554], ["Ge", 0.3769, 0.6275, 0.347], ["Ge", 0.6251, 0.3707, 0.3541], ["Ge", 0.8738, 0.1243, 0.3532], ["Ge", 0.6283, 0.8722, 0.3539], ["Ge", 0.8763, 0.6223, 0.3549], ["Ge", 0.0008, 0.2508, 0.3144], ["Ge", 0.2487, 0.0015, 0.3149], ["Ge", 0.0002, 0.7509, 0.3156], ["Ge", 0.247, 0.498, 0.3131], ["Ge", 0.4973, 0.2468, 0.3155], ["Ge", 0.7494, 0.9995, 0.3143], ["Ge", 0.5056, 0.7542, 0.3121], ["Ge", 0.7506, 0.498, 0.3147], ["Ge", 0.125, 0.125, 0.275], ["Ge", 0.375, 0.375, 0.275], ["Ge", 0.125, 0.625, 0.275], ["Ge", 0.375, 0.875, 0.275], ["Ge", 0.625, 0.125, 0.275], ["Ge", 0.875, 0.375, 0.275], ["Ge", 0.625, 0.625, 0.275], ["Ge", 0.875, 0.875, 0.275], ["Ge", 0.0, 0.0, 0.2358], ["Ge", 0.25, 0.25, 0.2358], ["Ge", 0.0, 0.5, 0.2358], ["Ge", 0.25, 0.75, 0.2358], ["Ge", 0.5, 0.0, 0.2358], ["Ge", 0.75, 0.25, 0.2358], ["Ge", 0.5, 0.5, 0.2358], ["Ge", 0.75, 0.75, 0.2358], ["Ge", 0.125, 0.375, 0.1965], ["Ge", 0.375, 0.125, 0.1965], ["Ge", 0.125, 0.875, 0.1965], ["Ge", 0.375, 0.625, 0.1965], ["Ge", 0.625, 0.375, 0.1965], ["Ge", 0.875, 0.125, 0.1965], ["Ge", 0.625, 0.875, 0.1965], ["Ge", 0.875, 0.625, 0.1965], ["Ge", 0.0, 0.25, 0.1572], ["Ge", 0.25, 0.0, 0.1572], ["Ge", 0.0, 0.75, 0.1572], ["Ge", 0.25, 0.5, 0.1572], ["Ge", 0.5, 0.25, 0.1572], ["Ge", 0.75, 0.0, 0.1572], ["Ge", 0.5, 0.75, 0.1572], ["Ge", 0.75, 0.5, 0.1572], ["Ge", 0.125, 0.125, 0.1179], ["Ge", 0.375, 0.375, 0.1179], ["Ge", 0.125, 0.625, 0.1179], ["Ge", 0.375, 0.875, 0.1179], ["Ge", 0.625, 0.125, 0.1179], ["Ge", 0.875, 0.375, 0.1179], ["Ge", 0.625, 0.625, 0.1179], ["Ge", 0.875, 0.875, 0.1179], ["Ge", 0.0002, 0.9997, 0.0778], ["Ge", 0.2511, 0.2498, 0.078], ["Ge", 0.9957, 0.5025, 0.0789], ["Ge", 0.2524, 0.7498, 0.0794], ["Ge", 0.4983, 0.0024, 0.0785], ["Ge", 0.7524, 0.2476, 0.0782], ["Ge", 0.4993, 0.5008, 0.0779], ["Ge", 0.7493, 0.7505, 0.0777], ["Ge", 0.1215, 0.3762, 0.0412], ["Ge", 0.3808, 0.1311, 0.0373], ["Ge", 0.1289, 0.8739, 0.0402], ["Ge", 0.3785, 0.6316, 0.0387], ["Ge", 0.6256, 0.3734, 0.0398], ["Ge", 0.8787, 0.1247, 0.0372], ["Ge", 0.6194, 0.8741, 0.0394], ["Ge", 0.8754, 0.6288, 0.0375], ["Ge", 0.9868, 0.272, 0.9992], ["Ge", 0.2685, 0.985, 0.0024], ["Ge", 0.0251, 0.7351, 0.9998], ["Ge", 0.2318, 0.5181, 0.0054], ["Ge", 0.5268, 0.2377, 0.9967], ["Ge", 0.7316, 0.0106, 0.0015], ["Ge", 0.4833, 0.7717, 0.9963], ["Ge", 0.7612, 0.4841, 0.001], ["La", 0.807, 0.4109, 0.7471], ["O", 0.2222, 0.6868, 0.4259], ["O", 0.5302, 0.7271, 0.9529], ["O", 0.3508, 0.9003, 0.8257], ["O", 0.9361, 0.513, 0.7825], ["La", 0.3307, 0.9066, 0.7545], ["O", 0.1561, 0.748, 0.6112], ["La", 0.0015, 0.0065, 0.7518], ["O", 0.7414, 0.2126, 0.4386], ["O", 0.5256, 0.1601, 0.5154], ["La", 0.7731, 0.9524, 0.6549], ["Ba", 0.9633, 0.2214, 0.6691], ["O", 0.4387, 0.0849, 0.8954], ["O", 0.2833, 0.4595, 0.9647], ["La", 0.2477, 0.5009, 0.454], ["O", 0.4424, 0.481, 0.4273], ["Ba", 0.1237, 0.8416, 0.4699], ["O", 0.6081, 0.6323, 0.4016], ["O", 0.2968, 0.4609, 0.6021], ["O", 0.6936, 0.4993, 0.6225], ["O", 0.1138, 0.2863, 0.8416], ["O", 0.4914, 0.2919, 0.9534], ["O", 0.2992, 0.4581, 0.7669], ["O", 0.4662, 0.3511, 0.6787], ["O", 0.3752, 0.8818, 0.9829], ["O", 0.8117, 0.247, 0.6095], ["O", 0.2552, 0.2934, 0.4399], ["La", 0.64, 0.0573, 0.9136], ["La", 0.6794, 0.7663, 0.7485], ["Ba", 0.4686, 0.5157, 0.9265], ["La", 0.9807, 0.7182, 0.5751], ["O", 0.1681, 0.9975, 0.8814], ["O", 0.6106, 0.8818, 0.5127], ["Ba", 0.8908, 0.2341, 0.8266], ["La", 0.1267, 0.8364, 0.6675], ["O", 0.8758, 0.3688, 0.4042], ["Ba", 0.4725, 0.5317, 0.7247], ["O", 0.9845, 0.7866, 0.9565], ["O", 0.8812, 0.1948, 0.7538], ["La", 0.1262, 0.8213, 0.8386], ["O", 0.3758, 0.8629, 0.4091], ["Ba", 0.8251, 0.6136, 0.6658], ["O", 0.4941, 0.7078, 0.5903], ["La", 0.4864, 0.5114, 0.6157], ["O", 0.9256, 0.799, 0.8624], ["Ba", 0.7863, 0.7242, 0.9284], ["O", 0.7723, 0.7598, 0.4384], ["O", 0.7977, 0.9355, 0.7614], ["La", 0.4734, 0.8166, 0.6512], ["Ba", 0.2959, 0.698, 0.5539], ["O", 0.8117, 0.1206, 0.8919], ["La", 0.8313, 0.4282, 0.578], ["O", 0.0291, 0.2364, 0.9542], ["La", 0.6831, 0.1162, 0.7495], ["La", 0.3263, 0.9199, 0.9116], ["O", 0.8708, 0.3753, 0.9889], ["La", 0.4874, 0.0629, 0.8294], ["O", 0.7664, 0.9474, 0.9584], ["O", 0.8917, 0.3965, 0.5141], ["O", 0.7064, 0.581, 0.7289], ["O", 0.7097, 0.519, 0.9568], ["Ba", 0.8383, 0.358, 0.9162], ["La", 0.571, 0.3731, 0.8224], ["O", 0.6131, 0.9074, 0.8692], ["O", 0.2023, 0.0835, 0.7634], ["La", 0.4472, 0.9968, 0.4949], ["Ba", 0.5243, 0.6841, 0.4701], ["O", 0.0253, 0.4993, 0.44], ["Ba", 0.562, 0.3445, 0.4767], ["O", 0.3496, 0.5639, 0.4993], ["O", 0.1352, 0.8293, 0.7684], ["O", 0.754, 0.4162, 0.8465], ["O", 0.4183, 0.6305, 0.6642], ["O", 0.4833, 0.7508, 0.7686], ["Ba", 0.9693, 0.2713, 0.4649], ["O", 0.8055, 0.6345, 0.5505], ["O", 0.6568, 0.8134, 0.6834], ["La", 0.1525, 0.5198, 0.6419], ["O", 0.2139, 0.0333, 0.9599], ["Ba", 0.2661, 0.2524, 0.9275], ["O", 0.1087, 0.6132, 0.8381], ["O", 0.1128, 0.1373, 0.4086], ["O", 0.9972, 0.0181, 0.8169], ["O", 0.3147, 0.8937, 0.6874], ["La", 0.5059, 0.7377, 0.8318], ["Ba", 0.3324, 0.2512, 0.6301], ["La", 0.1903, 0.1162, 0.8279], ["O", 0.6078, 0.9396, 0.6121], ["O", 0.5372, 0.293, 0.6041], ["O", 0.2657, 0.4541, 0.8928], ["O", 0.7075, 0.1225, 0.6842], ["Ba", 0.9917, 0.0116, 0.9276], ["O", 0.4745, 0.5395, 0.8445], ["Ba", 0.643, 0.1335, 0.5732], ["O", 0.483, 0.0494, 0.763], ["La", 0.2515, 0.4414, 0.8302], ["La", 0.8859, 0.594, 0.8379], ["O", 0.7099, 0.7354, 0.8148], ["La", 0.8553, 0.584, 0.489], ["La", 0.6663, 0.7866, 0.5689], ["O", 0.2965, 0.8833, 0.5116], ["O", 0.9336, 0.5491, 0.9005], ["O", 0.8422, 0.8294, 0.6059], ["La", 0.7974, 0.9263, 0.8316], ["O", 0.0231, 0.7105, 0.5126], ["O", 0.6305, 0.1223, 0.9833], ["La", 0.132, 0.5927, 0.9113], ["O", 0.8383, 0.3947, 0.6864], ["O", 0.6788, 0.1173, 0.8176], ["Ba", 0.7453, 0.9777, 0.4592], ["O", 0.6146, 0.3293, 0.7623], ["La", 0.6611, 0.3065, 0.6569], ["Ba", 0.1168, 0.6017, 0.754], ["O", 0.2439, 0.7495, 0.8925], ["O", 0.9776, 0.5341, 0.6066], ["O", 0.9776, 0.9741, 0.6832], ["O", 0.1536, 0.3317, 0.6629], ["O", 0.3872, 0.2502, 0.8227], ["O", 0.9625, 0.9881, 0.4384], ["O", 0.5372, 0.0153, 0.4339], ["Ba", 0.3547, 0.2495, 0.7426], ["O", 0.0659, 0.6576, 0.6868], ["O", 0.1274, 0.6221, 0.9854], ["O", 0.6637, 0.5342, 0.4864]]}, "definitions": "The barrier for holes is the channel's valence edge less the insulator's, and that for electrons is the insulator's conduction edge less the channel's. By our own rule, the glass's valence edge passes over one filled level for every 20 anions, which in oxides usually puts it 0.2 to 0.7 eV under the highest, and with nitrogen can put it further. Its conduction edge passes over up to as many empty levels that are spread over fewer than ten atoms.", "run_times": ["r²SCAN and HSE06 on the channel's crystal in our DFT code (8 atoms): 44 s on 16 vCPUs (Intel Xeon).", "melt, quench and vibrations of the glass with PET-MAD, 6 runs (92 atoms): 1,150 to 1,596 s each on 4 vCPUs (AMD EPYC).", "r²SCAN relaxation of the glass in our DFT code, 6 runs (92 atoms): 134 to 683 s each on 16 vCPUs (AMD EPYC, Intel Xeon).", "levels of the glass in our DFT code, once with HSE06 and twice with dielectric-dependent PBE0, 6 runs (92 atoms): 277 to 799 s each on 16 vCPUs (AMD EPYC, Intel Xeon).", "melt and quench of the insulator on the channel with PET-MAD, 10 runs (212 atoms): 581 to 972 s each on 16 vCPUs (AMD EPYC, Intel Xeon).", "r²SCAN relaxation of the stack in our DFT code, 10 runs (212 atoms): 430 to 1,170 s each on 16 vCPUs (AMD EPYC, Intel Xeon)."]}